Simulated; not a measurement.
{"formula": "La2Cu2O2TeS", "space_group": "P4mm", "property": "lattice thermal conductivity", "of": {"temperature_K": 600}, "method": {"name": "the phonons' Boltzmann equation with three-phonon, four-phonon and isotope scattering, and wave-like tunnelling between branches, on forces from r²SCAN", "program": "The DFT code, phono3py 4.13 and FourPhonon 1.3, with our own scripts for the force constants", "known_error": "In our tests near 300 K, some in PBEsol, crystals that were too anharmonic for this method or had imaginary modes came out at 0.3 to 4 times the measured value."}, "notes": ["Te and S are ordered here on sites with like surroundings, over which a real sample may mix them at random. The conductivity is the ordered model's. Scattering by disorder is left out, so the disordered alloy's may be several times lower, above all where it mixes unlike masses.", "An element's sites are numbered in the order in which the structure lists them.", "Wavevectors q are in the reciprocal axes of the conventional cell.", "The values leave out spin–orbit coupling.", "The remaining notes are on the crystal's structure and ground state.", "r²SCAN puts Cu's and Ag's filled d levels too high, so such a compound's gap is typically 0.6 to 1.1 eV too narrow, and can close.", "With spin–orbit coupling a gap in r²SCAN is usually too narrow, so it needn't be nearer the real one than the gap without."], "caution": "Some of these results are doubtful; see the notes after them.", "structure": {"cell": {"a": 4.075, "c": 9.011}, "sites": [["La", "1a", 0, 0, 0], ["La", "1b", 0.5, 0.5, 0.2725], ["Cu", "2c", 0.5, 0, 0.6798], ["O", "2c", 0.5, 0, 0.1371], ["Te", "1a", 0, 0, 0.488], ["S", "1b", 0.5, 0.5, 0.8194]], "relaxed_in": "r²SCAN", "starting_structure": "a calculated one from the Open Quantum Materials Database"}, "values": {"conductivity_W_per_m_K": null}, "ground_state": {"method": "r²SCAN", "program": "dft", "energy_above_hull_meV_per_atom": 25, "magnetic_order": "none"}, "notes_on_the_results": {"notes": ["The conductivity isn't settled, since at 600 K the calculated widths of its phonons are on average 35.2% of their frequencies, counting none as over 100%, and we trust this perturbation theory only up to 8%. Without four-phonon scattering, whose calculated rates are unsure once they are so high, the mean width would be 15.5%. The fitted force constants give no imaginary phonon.", "The solution itself came to 0.81 W/(m K), as a mean over directions. That and the figures below may be far off, and count as no values. In our tests, crystals that were too anharmonic mostly came out at 0.4 to 0.9 times their measured conductivities, but CuI at 4 times. The force constants were fitted to the forces in 140 randomly displaced supercells, with Born charges found by perturbation theory with r²SCAN.", "By direction, the solution came to 1.08 W/(m K) in the plane of a and b, and 0.27 along c.", "The heat capacity is 2.16 MJ/(m³ K). In displacements as large as classical thermal motion's, the cubic forces are 26% of the harmonic ones. The strongest bonds set that figure, which says little of a loosely held atom. Over all the modes, most of which carry little heat, the phonons' widths are on average 35.2% of their frequencies, and would be 15.5% without four-phonon scattering. Four-phonon collisions make 20% of the scattering of those that carry the heat.", "Half of the heat is carried by phonons below 341 cm⁻¹, and nine tenths below 456, in a spectrum that reaches 535. Half is carried by free paths of over 1.3 nm, in modes that hold 6.3% of the heat capacity. Half is carried by phonons that are faster than 2.9 km/s, and half by those that live longer than 0.39 ps. These medians follow whichever modes still carry the heat, so more scattering can raise them. Those figures are of the mean over directions. In the worst one, half of the heat is carried by modes that hold 0.20% of the heat capacity, and the carriers' velocities have a median component that way of 1.9 km/s, and their lifetimes a median of 0.40 ps. In the best, those are 4.8%, 2.2 km/s and 0.39 ps.", "By frequency, in steps of 50 cm⁻¹ from zero, the shares of the heat are 6, 8, 8, 5, 1, 3, 26, 26, 7 and 9%, with 2% above 500. By branch, counted from the lowest at each wavevector, the first 6 carry 1, 4, 1, 1, 0 and 1%, and the other 18 together 91%.", "These are the 8 modes with the largest shares of the heat on this mesh of 1,183 wavevectors, each with its number of equivalent wavevectors, its frequency, speed and lifetime, and their joint share: branch 21 at q = (1/13, 0, 1/7), ×8, 356 cm⁻¹, 11 km/s, 0.46 ps, 1.8%; branch 21 at q = (1/13, 0, 2/7), ×8, 335 cm⁻¹, 8.3 km/s, 0.54 ps, 1.3%; branch 2 at q = (1/13, 0, 0), ×4, 15 cm⁻¹, 2.2 km/s, 7.3 ps, 1.2%; branch 2 at q = (1/13, 1/13, 0), ×4, 26 cm⁻¹, 2.8 km/s, 5.2 ps, 1.1%; branch 21 at q = (1/13, 1/13, 3/7), ×8, 352 cm⁻¹, 8.2 km/s, 0.45 ps, 1.0%; branch 21 at q = (1/13, 1/13, 2/7), ×8, 359 cm⁻¹, 8.2 km/s, 0.42 ps, 1.0%; branch 21 at q = (2/13, 1/13, 3/7), ×16, 388 cm⁻¹, 6.3 km/s, 0.34 ps, 0.9%; branch 21 at q = (1/13, 1/13, 1/7), ×8, 377 cm⁻¹, 7.9 km/s, 0.35 ps, 0.7%. The modes nearest Γ also stand for the longer waves that the mesh misses, so their shares, and those of the lowest frequencies, depend on the mesh. The four-phonon rates are sampled at random, so the lifetime and share of a mode that is scattered mostly that way can be far off.", "It would be 61% higher without four-phonon scattering, the same with one isotope of each element, and 3% lower by relaxation times, which treat every collision as resisting the flow. The rise without four-phonon scattering is more than those collisions' share suggests, partly since it rests on modes with little other scattering, which are sampled coarsely. Tunnelling between modes gives 29% of it, or 0.24 W/(m K), which is left out of the shares of the heat above. In grains of 100 nm, whose walls scatter every phonon, it is 0.80 W/(m K), or 99% as much. That includes 0.24 W/(m K) of tunnelling, which was calculated again with the walls' scattering added to the modes' widths. Of the heat in those grains, tunnelling aside, half is carried below 341 cm⁻¹ and nine tenths below 458, and the lowest three branches carry 6%. With tunnelling, the conductivity within such a grain is 1.07 W/(m K) along a, 1.07 along b and 0.27 along c. Tunnelling isn't calculated again for the mean values without four-phonon scattering and with one isotope of each element, but is held at 0.24 W/(m K).", "By the fitted force constants, the lowest optical mode at Γ is 37 cm⁻¹, moving the atoms mostly perpendicular to c, with 77% of its kinetic energy on Cu and 12% on S; and the lowest mode of the waves that double the cell, at Z, is 26 cm⁻¹, moving the atoms mostly perpendicular to c, with 42% of its kinetic energy on La (22% on La2 and 20% on La1), 34% on Cu and 15% on Te. Under 40 cm⁻¹ the fit can be off by tens of cm⁻¹, and can hide a weak instability. A mode can be low because its atoms are heavy, so these shares needn't show which atom is held most loosely.", "At 600 K its phonons are strongly damped. Heat then also shifts their frequencies, which is left out, and can change the value by a third or more.", "A separate calculation of its harmonic spectrum, by frozen waves, found no imaginary mode at its own wavevectors."]}, "run_times": {"this_property": ["Drawing of randomly displaced supercells: 1 s on 4 vCPUs (AMD EPYC).", "r²SCAN single point, 130 runs: from 16 s (24 atoms, 12 k-points) to 65 s (40 atoms, 2×2×2 k-mesh) on 4 vCPUs, summing to 73 min.", "r²SCAN single point, 14 runs: from 14 s (40 atoms, 12 k-points) to 30 s (40 atoms, 3×3×3 k-mesh) on 16 vCPUs (AMD EPYC), summing to 4.3 min.", "r²SCAN DFPT permittivity and Born charges with their ground state (8 atoms, 100 k-points, 324-point k-mesh for the density and further k-points of its own for the field's response): 74 s on 4 vCPUs (AMD EPYC).", "phono3py and FourPhonon, phonon Boltzmann transport with three-phonon scattering and randomly sampled four-phonon processes, after a fit of force constants to given forces (8 atoms, 1,183 three-phonon q-points): 2.4 min on 16 vCPUs (AMD EPYC).", "Together these used 6.7 vCPU-hours."]}}